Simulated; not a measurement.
{"formula": "CsCdCl3", "space_group": "P6_3/mmc", "property": "large polarons", "method": {"name": "r²SCAN+rVV10, by Fröhlich's model and Feynman's solution of it, from the band masses, the Born charges and the vibrations at Γ, with the response to a field in r²SCAN", "program": "dft", "known_error": "In our tests on six simple semiconductors and halides, the electrons' coupling lay within 20% of the value that follows from measurements in five (listed by Devreese, arXiv:cond-mat/0004497) and was half of it in CuCl (whose measured phonon we took from memory), and holes, edges of d or f bands and compounds of Pb, Bi or Po weren't tested."}, "notes": ["Masses are in electron masses, at the polar phonons' energy from each band edge, and α is the Fröhlich coupling. The model leaves out short-range forces, which can trap a carrier whatever its α.", "The remaining notes are on the crystal's structure and ground state.", "The gap of a halide in r²SCAN+rVV10 is typically 25 to 35% too narrow, by our tests."], "structure": {"cell": {"a": 7.378, "c": 18.387}, "sites": [["Cs", "2b", 0, 0, 0.25], ["Cs", "4f", "1/3", "2/3", 0.0858], ["Cd", "2a", 0, 0, 0], ["Cd", "4f", "1/3", "2/3", 0.6613], ["Cl", "6h", 0.5039, 0.0078, 0.25], ["Cl", "12k", 0.1659, 0.3318, 0.582]], "relaxed_in": "r²SCAN+rVV10", "starting_structure": "a measured one from the Crystallography Open Database"}, "values": {"electron_frohlich_coupling": 3.45, "electron_polaron_binding_meV": 78, "electron_polaron_mass_m_e": 0.93, "hole_frohlich_coupling": null, "hole_polaron_binding_meV": null, "hole_polaron_mass_m_e": null, "mean_longitudinal_polar_phonon_meV": 21}, "ground_state": {"method": "r²SCAN+rVV10", "program": "dft", "energy_above_hull_meV_per_atom": 0, "magnetic_order": "none"}, "notes_on_the_results": {"notes": ["ε∞ is 3.09 and ε₀ is 8.46, and 1/ε∞ − 1/ε₀, as a mean over directions, is 0.205. The longitudinal polar modes that screen most lie between 15 and 35 meV.", "Electrons, at Γ: the conductivity mass is 0.40, and α uses ⟨√m⟩² = 0.43. Summed over the polar modes, α is 3.45, and with a mean phonon of 21 meV the length √(ħ/2mω) is 20.3 Å. The polaron is bound by 77.9 meV, and its mass is 0.93. By direction and band, the masses run from about 0.31 to 0.96 or more, so one mass stands for them only roughly.", "Holes, at Γ: the conductivity mass is 3.0, and α uses ⟨√m⟩² = 2.5, over 2 bands. Summed over the polar modes, α is 8.40, and with a mean phonon of 21 meV the length √(ħ/2mω) is 8.3 Å. The polaron is bound by 223 meV, and its mass is 240. With the band's anisotropy, the coupling is taken to add to the polaron's mass as α = 9.39 would in a round band. The bands' mixing, which is left out, would make the polaron heavier. By direction and band, the masses run from about 0.53 to 9.1 or more, so one mass stands for them only roughly. The polaron's binding and mass are unsure, since so strongly coupled a carrier may well trap itself and hop, which a large polaron's model doesn't describe. None of these numbers for the holes counts as a value, since in r²SCAN+rVV10 another valley at M, or a flat stretch of the band, lies within 0.05 eV of their edge, and the model leaves that out."]}, "run_times": {"this_property": ["r²SCAN+rVV10 finite-difference Γ-point phonons with their ground state (30 atoms, 18 k-points): 79 s on 16 vCPUs (AMD EPYC).", "r²SCAN DFPT permittivity and Born charges with their ground state (30 atoms, 18 k-points, further k-points of its own for the field's response): 65 s on 16 vCPUs (Intel Xeon).", "r²SCAN+rVV10 single point with band energies, 3 runs (30 atoms, 18 k-points): from 16 s (bands at 5 k-points) to 23 s (bands at 42 k-points) on 16 vCPUs, summing to 59 s.", "Together these used 54 vCPU-minutes."]}}